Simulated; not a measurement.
{"title": "Diffusion of Pd through β-W, by vacancies", "series": ["Guests in β-W, on the host's site", "Pd in elemental metals, on the host's site"], "method": "Plane-wave PAW DFT in our DFT code, in a neutral periodic cell of the ideal crystal, of fixed size, at 0 K, with no zero-point energy or spin–orbit coupling. The learned potentials PET-MAD-S 1.6 and PET-OMat-S 1.0 proposed starting structures, and give none of the values. r²SCAN relaxed them with quicker settings: a 2×2×2 k-mesh, a smearing of 0.2 eV, coarser grids, larger cores for a host's late metals, and plane waves that fade out around 390 eV. r²SCAN's energies are single points at those structures, on a 5×5×5 mesh (interpolated from a coarser one) with that cutoff at 390 eV and a search for lower electronic and magnetic states, and are extrapolated from a smearing of 0.1 eV to none. PBEsol, RPBE and optB86b-vdW gave single points on the coarse mesh, with spin only where r²SCAN has moments and with those structures stretched to each one's own lattice, and take r²SCAN's correction for the mesh.", "search": "As the barrier was high, each potential led a search of its own. In the one that is kept, the potential found 16 forms and tried 55 paths between them. Over both, r²SCAN made 42 relaxations, screened the saddles that could matter by single points, and made 10 climbing-image elastic bands, from bent starts. No saddle's vibrations were calculated. The search allows one vacancy, within 5.1 Å of the guest, and at most one host atom on a wrong site, so it leaves out clusters of vacancies. This is diffusion through the perfect lattice, while in a real film grain boundaries are often much faster.", "definitions": "The migration barrier is the highest saddle of the lowest path found on which the guest can travel without end, over the defect's lowest form. The pair has to travel as a whole, so the vacancy must also get round the guest, or leave it and come back. A binding energy is positive where the two attract. The activation energies are the highest saddle over the lone guest on its site, with and without the cost of making the vacancy, and hold at low temperature while few guests are paired. But where a vacancy costs less than the binding energy, most guests on these sites are paired in equilibrium, so the one with equilibrium vacancies counts from the pair, and equals the migration barrier. Clusters aren't allowed for. A guest that prefers another sort of site has to pay that difference too. A removed host atom joins the host. A relaxation volume is by how much the defect would swell a free crystal, and directions are on the conventional cell's three axes.", "known_errors": "Against measurements, the main method's activation energies were 7% off on average (0.23 eV, and at worst 32% too low, for Pt in Pt) for self-diffusion in 9 metals, and 6% off on average (0.22 eV, and at worst 17% too high, for Al in Zr) for 14 solutes in Ni, W, Ti and Zr. Differences between guests in one host were off by 0.28 eV, which is 74% of their mean size, and 10 of the 11 over 0.3 eV had the right sign. That misses our mark for the differences. The barrier wasn't checked apart from the other terms. In tests, a final mesh 1.6 times as dense moved 9 barriers by 0.01 eV on average (0.4% of their size, and 0.03 eV at most), and 21 vacancies' formation energies by 0.03 eV on average (1.4% of their size, and 0.13 eV at most). Cells of twice the size moved 14 barriers by 0.09 eV on average (3.0% of their size, and 0.39 eV at most), and 12 vacancies' formation energies by 0.07 eV on average (2.3% of their size, and 0.29 eV at most). VASP in our DFT code's place moved 7 barriers by 0.01 eV on average (0.3% of their size, and 0.02 eV at most), and 4 vacancies' formation energies by 0.01 eV on average (0.3% of their size, and 0.02 eV at most). The search can miss a lower path or form. Of 53 routes that a test searched again, twice as hard and with other potentials, 4 ended with a saddle or a resting form over 0.1 eV lower, and 2 with one that much higher, by up to 23% of the barrier. Binding energies are less sure in proportion. The denser mesh moved 7 of them by 0.03 eV on average (9% of their size, and 0.06 eV at most), and the larger cells moved 10 by 0.04 eV (10%, and 0.14 eV at most).", "host": {"name": "β-W", "structure": "A15 (the β phase)", "space_group": "Pm-3n (223)", "r²SCAN lattice constants, Å": [5.054, 5.054, 5.054], "r²SCAN bulk modulus, GPa": 314, "supercell": "128 sites, at least 14.29 Å from their images"}, "values": {"migration barrier, eV": {"r²SCAN": 3.35, "PBEsol": 3.21, "RPBE": 3.09, "optB86b-vdW": 3.1}, "vacancy's formation energy, eV": {"r²SCAN": 3.76, "PBEsol": 3.75, "RPBE": 3.47, "optB86b-vdW": 3.61}, "activation energy with equilibrium vacancies, eV": {"r²SCAN": 6.76, "PBEsol": 6.68, "RPBE": 6.23, "optB86b-vdW": 6.43}, "binding energy of the lowest pair, eV": {"r²SCAN": 0.35, "PBEsol": 0.28, "RPBE": 0.32, "optB86b-vdW": 0.28}, "activation energy at a fixed concentration of vacancies, eV": {"r²SCAN": 3.0, "PBEsol": 2.93, "RPBE": 2.77, "optB86b-vdW": 2.82}, "the path's highest hop that moves the guest": {"in which": "the guest moves 2.69 Å", "its top over the lowest pair, eV": {"r²SCAN": 2.51, "PBEsol": 2.46, "RPBE": 2.29, "optB86b-vdW": 2.34}}, "directions": "That barrier is for travel in all three dimensions.", "agreement": "r²SCAN, PBEsol, RPBE and optB86b-vdW put the migration barrier from 3.09 to 3.35 eV, a spread of 8% of r²SCAN's value."}, "rates": {"about": "Each is log₁₀ of a rate in s⁻¹, as ν exp(−E/kT) with that functional's energy. ν is 3.2 THz, the frequency in a sine-shaped well of the limiting hop's r²SCAN height, length and mass. That leaves out the entropy and the number of equivalent hops, which can add two or more decades, and an error of 0.1 eV is 0.75 decades at 400 °C.", "one pair's passages over the highest saddle": {"100 °C": {"r²SCAN": -32.7, "PBEsol": -30.9, "RPBE": -29.2, "optB86b-vdW": -29.3}, "400 °C": {"r²SCAN": -12.6, "PBEsol": -11.5, "RPBE": -10.6, "optB86b-vdW": -10.7}, "800 °C": {"r²SCAN": -3.2, "PBEsol": -2.6, "RPBE": -2.0, "optB86b-vdW": -2.0}}, "one guest atom's, with equilibrium vacancies": {"100 °C": {"r²SCAN": -78.8, "PBEsol": -77.7, "RPBE": -71.7, "optB86b-vdW": -74.3}, "400 °C": {"r²SCAN": -38.1, "PBEsol": -37.5, "RPBE": -34.2, "optB86b-vdW": -35.6}, "800 °C": {"r²SCAN": -19.2, "PBEsol": -18.9, "RPBE": -16.8, "optB86b-vdW": -17.7}}}, "the lowest form, in r²SCAN": {"form": "The guest is on a site of W, 0.02 Å from its centre. Empty site: W (2.8 Å from the guest).", "guest's nearest atoms' distances, Å": {"W": [2.78, 2.8, 2.8, 2.82, 2.82, 2.83, 2.83, 2.83, 2.83, 2.84, 2.84]}, "guest's Bader charge, e": -1.04, "guest's Bader volume, Å³": 18.0, "guest's moment, μB": 0.0, "relaxation volume, Å³": -8.4, "atoms around the guest (x y z from it, Å)": "W -1.12 0.00 2.55; W 2.50 1.27 0.03; W 2.50 -1.27 0.03; W -0.01 -2.52 -1.26; W -0.01 2.52 -1.26; W -1.28 0.00 -2.52; W 1.26 0.00 -2.53; W -2.53 1.27 0.00; W -2.53 -1.27 0.00; W -0.02 -2.54 1.27; W -0.02 2.54 1.27"}, "the highest saddle, in r²SCAN": {"on a hop in which": "an atom of W moves 2.7 Å", "that atom's nearest atoms' distances, Å": {"Pd": [2.55], "W": [2.56, 2.57, 2.75, 2.77, 2.94, 3.17, 3.19]}, "guest's nearest atoms' distances, Å": {"W": [2.55, 2.57, 2.68, 2.81, 2.84, 2.98, 2.99, 3.03, 3.05, 3.2, 3.2, 3.21, 3.23]}, "guest's Bader charge, e": -0.79, "guest's Bader volume, Å³": 17.3, "guest's moment, μB": 0.0, "relaxation volume, Å³": -6.3, "atoms around the guest (x y z from it, Å)": "W -2.12 0.03 -1.42; W 2.57 0.01 -0.15; W -1.27 0.01 2.36; W 1.30 -2.49 -0.15; W 1.29 2.52 -0.15; W 1.30 -1.26 2.37; W 1.30 1.28 2.37; W -1.23 -2.53 1.13; W -1.23 2.56 1.13; W 1.24 -1.26 -2.67; W -1.22 -2.60 -1.41; W 1.24 1.28 -2.67; W -1.22 2.63 -1.41"}, "path": {"about": "Energies here are r²SCAN's with the quicker settings, over form A, which is the lowest with the final ones. These hops can be repeated without end, and each round advances the guest by 2.92 Å along [1 -1 -1] on average.", "forms": {"A": {"energy, eV": 0.0, "form": "The guest is on a site of W, 0.02 Å from its centre. Empty site: W (2.8 Å from the guest)."}, "B": {"energy, eV": 0.66, "form": "The guest is on a site of W, 0.03 Å from its centre. Empty site: W (4.4 Å from the guest)."}, "C": {"energy, eV": 1.33, "form": "The guest is on a site of W, 0.14 Å from its centre. Empty site: W (2.7 Å from the guest)."}, "D": {"energy, eV": 0.44, "form": "The guest is on a site of W, 0.2 Å from its centre. Empty site: W (2.3 Å from the guest)."}}, "hops": [{"from": "A", "to": "B", "in which": "an atom of W moves 2.68 Å", "top, eV": 3.08}, {"from": "B", "to": "A", "in which": "an atom of W moves 2.68 Å", "top, eV": 3.08}, {"from": "A", "to": "C", "in which": "the guest moves 2.69 Å", "top, eV": 2.54}, {"from": "C", "to": "D", "in which": "an atom of W moves 2.7 Å", "top, eV": 3.35}, {"from": "D", "to": "C", "in which": "an atom of W moves 2.7 Å", "top, eV": 3.35}, {"from": "C", "to": "A", "in which": "the guest moves 2.69 Å", "top, eV": 2.54}]}, "run_times": ["r²SCAN relaxation of the perfect supercell, in our DFT code (128 atoms): 149 s on 16 vCPUs (AMD EPYC).", "r²SCAN single points at the full cutoff, on the fine mesh with a search for lower electronic states, and on the coarse mesh, in our DFT code, 2 runs (127 to 128 atoms): 1,585 to 1,845 s each on 16 vCPUs (AMD EPYC).", "single points in PBEsol, RPBE, optB86b-vdW, in our DFT code, 2 runs (127 to 128 atoms): 244 to 515 s each on 8 vCPUs (AMD EPYC, Intel Xeon).", "relaxations of a reference crystal or molecule in each functional, in our DFT code, 6 runs (1 to 8 atoms): 4 to 27 s each on 8 vCPUs (AMD EPYC, Intel Xeon).", "a search for forms and paths with the learned potential PET-OMat-S 1.0, which only proposes structures (127 atoms): 400 s on 8 vCPUs (AMD EPYC).", "a stretch of the search for the lowest path, which is many r²SCAN relaxations and elastic bands, in our DFT code, 2 runs (127 atoms): 226 to 241 s each on one H100.", "a search for forms and paths with the learned potential PET-MAD-S 1.6, which only proposes structures (127 atoms): 504 s on 8 vCPUs (Intel Xeon).", "r²SCAN single points at the full cutoff, on the fine mesh with a search for lower electronic states, and on the coarse mesh, in our DFT code, 6 runs (127 to 128 atoms): 39 to 61 s each on one H100.", "single points in PBEsol, RPBE, optB86b-vdW, in our DFT code, 2 runs (127 to 128 atoms): 18 to 34 s each on one H100.", "a search for single sites' forms with the learned potential PET-OMat-S 1.0, which only proposes structures, 2 runs (127 to 128 atoms): 82 to 519 s each on 4 vCPUs (AMD EPYC).", "r²SCAN relaxations of one site, in our DFT code, 2 runs (127 to 128 atoms): 580 to 600 s each on 8 vCPUs (AMD EPYC 9755, Intel Xeon)."]}